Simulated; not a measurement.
{"formula": "La2NiPtO6", "space_group": "P2_1/c", "property": "lattice thermal conductivity", "of": {"temperature_K": 600}, "method": {"name": "the phonons' Boltzmann equation with three-phonon, four-phonon and isotope scattering but none by spins, and wave-like tunnelling between branches, on forces from r²SCAN+U", "program": "The DFT code, phono3py 4.13 and FourPhonon 1.3, with our own scripts for the force constants", "known_error": "In our test of r²SCAN near 300 K on 7 crystals with such strongly damped phonons, it was typically a factor of 1.4 from the measured value, and mostly too low. None of those was a metal or a magnet, or held hydrogen."}, "notes": ["Ni and Pt are ordered here on sites with like surroundings, over which a real sample may mix them at random. The conductivity is the ordered model's. Scattering by disorder is left out, so the disordered alloy's may be several times lower, above all where it mixes unlike masses.", "The conductivity is a mean over directions, for the perfect lattice as it is at 0 K, whether or not that survives to this temperature.", "The force constants were fitted to the forces in 36 randomly displaced supercells, with Born charges found by perturbation theory with PBEsol+U, on the crystal as relaxed in that, with a U of 6.2 eV on Ni.", "The forces are those of the antiferromagnetic state that was calculated, at 0 K. Heat that the spins carry is left out, and so is their scattering of phonons. That scattering would lower the lattice's part, above all where the spins are disordered. In our test at 300 K, MnF₂, MnO and MnTe, and NiO and Fe₂O₃ with a U, came out at 0.7 to 1.4 times their measured conductivities, but Cr₂O₃ at 3.4 times.", "The strongest bonds set the cubic forces' share, which says little of a loosely held atom.", "The carriers' medians are weighted by the heat that each mode carries, and that of the free path needn't be the product of the other two. These medians follow whichever modes still carry the heat, so more scattering can raise them.", "Branches are counted from the lowest at each wavevector.", "The phonons' mesh has 315 wavevectors, and a listed mode's share of the heat is that of all its equivalent wavevectors together. The modes nearest Γ also stand for the longer waves that the mesh misses, so their shares, and those of the lowest frequencies, depend on the mesh.", "Tunnelling between branches is in the conductivity, and is left out of the shares of the heat and of the medians.", "The grains' walls are taken to scatter every phonon. The values by axis within one grain have the bulk crystal's tunnelling.", "The heat capacity and the diffusivity too are the vibrations' alone.", "Wavevectors q are in the reciprocal axes of the conventional cell.", "The values leave out spin–orbit coupling.", "The remaining notes are on the crystal's structure and ground state.", "In our tests on oxides of divalent Mn or Ni, the gap in r²SCAN with a U was mostly too narrow, by up to 1.8 eV.", "With spin–orbit coupling a gap in r²SCAN+U is usually too narrow, so it needn't be nearer the real one than the gap without.", "r²SCAN+U can choose the wrong magnetic order, or give one to a crystal that really has none."], "caution": "Some of these results are doubtful; see the notes after them.", "values": {"conductivity_W_per_m_K": 2.5, "conductivity_by_axis_W_per_m_K": {"a": 2.6, "b": 2.2, "c": 2.5}, "principal_conductivities_W_per_m_K": [2.2, 2.5, 2.6], "isotopically_pure_conductivity_W_per_m_K": 2.5, "conductivity_in_100_nm_grains_W_per_m_K": 2.0, "conductivity_by_axis_within_one_100_nm_grain_W_per_m_K": {"a": 2.1, "b": 1.9, "c": 2.0}, "frequency_below_which_heat_is_carried_in_100_nm_grains_cm-1": {"50%": 60, "90%": 165}, "percent_of_heat_by_the_lowest_three_branches_in_100_nm_grains": 69, "lattice_thermal_diffusivity_mm2_per_s": 0.79, "isochoric_heat_capacity_MJ_per_m3_K": 3.13, "heat_carriers": {"median_free_path_nm": 20, "median_speed_km_per_s": 2.7, "median_lifetime_ps": 6.3, "percent_of_heat_capacity_that_carries_half_the_heat": 0.52}, "frequency_below_which_heat_is_carried_cm-1": {"50%": 52, "90%": 152}, "percent_of_heat_by_frequency_cm-1": {"0 to 50": 47, "50 to 100": 35, "100 to 150": 6, "150 to 200": 4, "200 to 250": 1, "250 to 300": 1, "300 to 350": 1, "over 350": 4}, "percent_of_heat_by_branch": {"1": 25, "2": 25, "3": 26, "4": 3, "5": 4, "6": 1, "7 to 60": 17}, "modes_that_carry_the_most_heat": [{"branch": 3, "at": "q = (1/9, 0, −1/5)", "equivalent_wavevectors": 2, "frequency_cm-1": 41, "speed_km_per_s": 5.2, "lifetime_ps": 19, "percent_of_heat": 4.7}, {"branch": 3, "at": "q = (1/9, 0, 0)", "equivalent_wavevectors": 2, "frequency_cm-1": 44, "speed_km_per_s": 5.3, "lifetime_ps": 16, "percent_of_heat": 4.2}, {"branch": 3, "at": "q = (0, 0, 1/5)", "equivalent_wavevectors": 2, "frequency_cm-1": 49, "speed_km_per_s": 5.6, "lifetime_ps": 9.4, "percent_of_heat": 2.8}, {"branch": 3, "at": "q = (0, 1/7, 1/5)", "equivalent_wavevectors": 4, "frequency_cm-1": 63, "speed_km_per_s": 4.9, "lifetime_ps": 6.6, "percent_of_heat": 2.7}, {"branch": 3, "at": "q = (1/9, 1/7, −1/5)", "equivalent_wavevectors": 4, "frequency_cm-1": 60, "speed_km_per_s": 4.9, "lifetime_ps": 6.4, "percent_of_heat": 2.6}, {"branch": 3, "at": "q = (1/9, 1/7, 0)", "equivalent_wavevectors": 4, "frequency_cm-1": 63, "speed_km_per_s": 4.9, "lifetime_ps": 6.1, "percent_of_heat": 2.5}, {"branch": 3, "at": "q = (0, 1/7, 0)", "equivalent_wavevectors": 2, "frequency_cm-1": 39, "speed_km_per_s": 4.3, "lifetime_ps": 11, "percent_of_heat": 2.3}, {"branch": 2, "at": "q = (0, 0, 1/5)", "equivalent_wavevectors": 2, "frequency_cm-1": 24, "speed_km_per_s": 2.9, "lifetime_ps": 26, "percent_of_heat": 2.1}], "heat_capacity_weighted_anharmonic_linewidth_percent_of_frequency": 5.6, "cubic_forces_at_classical_thermal_displacements_percent_of_harmonic": 24, "four_phonon_percent_of_heat_carrying_phonons_scattering": 11, "tunnelling_percent_of_conductivity": 20}, "structure": {"cell": {"a": 5.572, "b": 5.669, "c": 9.666, "beta": 125.1}, "sites": [["La", "4e", 0.2387, 0.0488, 0.7495], ["Ni", "2a", 0, 0, 0], ["Pt", "2d", 0.5, 0, 0.5], ["O", "4e", 0.1616, 0.2046, 0.4539], ["O", "4e", 0.2508, 0.7092, 0.4533], ["O", "4e", 0.3386, 0.02, 0.2516]], "relaxed_in": "r²SCAN+U (U = 2.4 eV on Ni)", "starting_structure": "a calculated one from the Open Quantum Materials Database"}, "ground_state": {"method": "r²SCAN+U", "program": "dft", "energy_above_hull_meV_per_atom": 0, "magnetic_order": "antiferromagnetic"}, "notes_on_the_results": {"notes": ["The direction of the lowest principal value lies along b.", "The conductivity would be 10% higher without four-phonon scattering, and unchanged in the relaxation-time approximation.", "Our own correction for the longest sound waves, which phono3py's mesh samples poorly, gives 14% of the conductivity.", "Tunnelling isn't calculated again for the mean values without four-phonon scattering, with one isotope of each element and in grains, but is held at 0.50 W/(m K).", "By the fitted force constants, the lowest optical mode at Γ is 79 cm⁻¹, with 77% of its kinetic energy on La and 14% on Pt; and the lowest mode of the waves that double the cell, at q = (0, 0, 1/2), is 55 cm⁻¹, moving the atoms mostly along a, with 52% of its kinetic energy on La, 27% on Pt and 14% on O.", "At 600 K its phonons are strongly damped. Heat then also shifts their frequencies, which is left out, and can change the value by a third or more.", "A separate calculation of its harmonic spectrum, by frozen waves, found no imaginary mode at its own wavevectors.", "The remaining notes are on the crystal's structure and ground state.", "The ground state's band edges weren't searched for again with spin–orbit coupling, so its gap with that may be too wide."]}, "run_times": {"this_property": ["Drawing of randomly displaced supercells: 2 s on 4 vCPUs (AMD EPYC).", "r²SCAN+U single point, 40 runs (spin-polarised): from 55 s (120 atoms, 3 k-points) to 5.9 min (200 atoms, 6 k-points) on 16 vCPUs (AMD EPYC), summing to 84 min.", "PBEsol+U single point (40 atoms, 16 k-points, spin-polarised): 50 s on 4 vCPUs (AMD EPYC).", "PBEsol+U single point (40 atoms, 80 k-points, spin-polarised): 36 s on 16 vCPUs (AMD EPYC).", "PBEsol+U relaxation (40 atoms, 16 k-points, spin-polarised, 5 steps): 29 s on 16 vCPUs (Intel Xeon).", "PBEsol+U single point with band energies, 3 runs (40 atoms, 80 k-points, spin-polarised): from 40 s (bands at 17 k-points) to 76 s (bands at 38 k-points) on 16 vCPUs, summing to 3.0 min.", "PBEsol+U DFPT permittivity and Born charges with their ground state (40 atoms, 32 k-points, 128-point k-mesh for the field's response in a reduced basis, spin-polarised): 13 min on 32 vCPUs (AMD EPYC).", "phono3py and FourPhonon, phonon Boltzmann transport with three-phonon scattering and randomly sampled four-phonon processes, after a fit of force constants to given forces (20 atoms, 315 three-phonon q-points): 6.0 min on 16 vCPUs (Intel Xeon).", "Together these used 32 vCPU-hours."]}}